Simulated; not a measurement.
{"formula": "Co6Sn2B", "space_group": "Fm-3m", "property": "relaxed structure and formation energy", "method": {"name": "r²SCAN", "program": "dft", "known_error": "On magnetic metals in our tests, it missed measured formation enthalpies by 0.08 eV per atom and volumes by 2% on average. Its competing phases and elements may have used any of our builds. Put on one zero, their energies agreed within 0.13 meV per atom in nine of ten, but about one magnetic run in fifty ended in another state."}, "notes": ["A learned potential took the relaxation's first steps, and DFT finished it. No distortion of lower symmetry was looked for, except any that an order of spins or orbitals brings, so the crystal may be unstable against one.", "The values with spin–orbit coupling rest on a further run, with no atom moved and the spins started along c. All the others leave it out.", "The hull is built from a list of measured and predicted phases of these elements, in the same method. Most of those were relaxed by a learned potential and then loosely by DFT, which in a few left the potential's cell as it was.", "In our tests the cohesive energies of 22 transition metals missed by 0.4 eV per atom on average, and a compound carries its elements' errors in proportion.", "The states at the Fermi level are averaged over about 0.1 eV.", "Our list of phases has no other structure of this formula, so none was compared.", "r²SCAN puts the magnetic metals Cr, Fe and Co too low in energy beside many of their compounds, so one that has been made can seem unstable, most of all where that element is among its competing phases. In our tests, the formation energies of CoSb, Co₂P, Zr₂Co, HfCo₂, FeGe, FeSi and Cr₃Si lay about 0.1 to 0.2 eV per atom above measured ones, but those of Pt's alloys with Cr or Fe (CrPt₃, FePt, FePt₃ and Fe₃Pt) lay about as far below. r²SCAN puts grey tin, the reference for Sn, about 0.1 eV per atom too far below white tin, the metal (against the real difference in Mehl et al., arXiv:2010.07168). So a metal's formation energy can be about 0.1 eV too high for each Sn atom, as our fit to measured intermetallics also finds, with a wide scatter. That changes its energy above the hull only where elemental Sn is a competing phase.", "r²SCAN can give a metal moments that are too large, or that the real one lacks, and can choose the wrong order."], "values": {"formation_energy_eV_per_atom": 0.089, "energy_above_hull_meV_per_atom": 153, "cohesive_energy_eV_per_atom": 4.47, "band_gap_eV": 0.0, "states_at_fermi_level_per_eV_per_atom": 0.61, "unenhanced_sommerfeld_coefficient_mJ_per_K2_per_mol_of_atoms": 1.43, "density_g_per_cm3": 9.38, "volume_Å3_per_atom": 11.83, "magnetic_order": "antiferromagnetic", "kind_of_order_is_decided_in_this_method": true, "net_moment_μB_per_formula_unit": 0.0, "formation_energy_with_spin_orbit_eV_per_atom": 0.09, "band_gap_with_spin_orbit_eV": 0.0, "states_at_fermi_level_with_spin_orbit_per_eV_per_atom": 0.62, "dimensions_of_bonding": 3, "is_polar": false, "nearest_neighbours_Å": {"Co–B": 1.96, "Co–Sn": 2.66}, "neighbours": {"Co": "1 B at 1.96 Å, 8 Co (4 at 2.55 and 4 at 2.77 Å) and 4 Sn at 2.66 Å", "Sn": "12 Co at 2.66 Å [cuboctahedron]", "B": "6 Co at 1.96 Å [BCo₆ octahedron]"}, "shortest_distances_of_other_pairs_Å": {"Sn–Sn": 3.76}, "lowest_mixture_of_other_formulas": [{"formula": "Co", "share_of_atoms": 0.556}, {"formula": "CoB", "space_group": "Pnma", "share_of_atoms": 0.222, "formation_energy_eV_per_atom": -0.287, "structure_is_from": "the Materials Project"}, {"formula": "Sn", "share_of_atoms": 0.222}], "energy_above_that_mixture_meV_per_atom": 153}, "structure": {"cell": {"a": 7.524}, "sites": [["Co", "24e", 0.2601, 0, 0], ["Sn", "8c", 0.25, 0.25, 0.25], ["B", "4a", 0, 0, 0]], "relaxed_in": "r²SCAN", "before_relaxation": {"source": "a calculated one from the Alexandria database", "space_group": "Fm-3m", "cell": {"a": 7.556}, "sites": [["Co", "24e", 0.2595, 0, 0], ["Sn", "8c", 0.25, 0.25, 0.25], ["B", "4a", 0, 0, 0]]}}, "notes_on_the_results": {"notes": ["The formation energy is relative to ferromagnetic fcc Co (lower in r²SCAN than its usual form), grey Sn and α-rhombohedral B."]}, "run_times": {"relaxation_and_ground_state": ["The learned potential PET-OMat, first guess at the structure, which DFT may not use (9 atoms): 8 s on 4 vCPUs (AMD EPYC).", "r²SCAN single point, 14 runs: from 5 s (9 atoms, 432 k-points, spin-polarised, light settings) to 2.1 min (9 atoms, 1,024 k-points, spin-polarised) on 4 vCPUs, summing to 8.7 min.", "r²SCAN single point, 2 runs (spin-polarised, light settings): 9 s (18 atoms, 256 k-points) and 13 s (9 atoms, 7×7×7 k-mesh) on 16 vCPUs.", "r²SCAN relaxation, 5 runs (spin-polarised): from 14 s (9 atoms, 7×7×7 k-mesh, 7 steps) to 1.9 min (18 atoms, 245 k-points, 4 steps) on 4 vCPUs, summing to 4.3 min.", "r²SCAN single point, 2 runs (9 atoms, 7×7×7 k-mesh, spin-polarised, light settings): 16 to 80 s each on 16 vCPUs (AMD EPYC).", "r²SCAN single point, 2 runs (18 atoms, 216 k-points, spin-polarised, light settings): 60 to 86 s each on one H100 GPU.", "r²SCAN single point, 2 runs (9 atoms, 7×7×7 k-mesh, spin-polarised, light settings): 66 s to 3.3 min each on 4 vCPUs (AMD EPYC).", "r²SCAN single point, with its SCF unconverged, 2 runs (18 atoms, 216 k-points, spin-polarised, light settings): 2.8 to 6.3 min each on 4 vCPUs (AMD EPYC).", "r²SCAN single point with band energies (18 atoms, 512 k-points, bands at 150 k-points, spin-polarised): 50 s on 16 vCPUs (AMD EPYC).", "r²SCAN single point with density of states (18 atoms, 108 k-points, 864-point k-mesh for the density of states, spin-polarised): 13 s on 16 vCPUs (AMD EPYC).", "r²SCAN+SOC single point with density of states (18 atoms, 108 k-points, 864-point k-mesh for the density of states): 49 s on one H100 GPU.", "Together these used 2.6 vCPU-hours and 3.2 min of an H100."]}}